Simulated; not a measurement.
{"series": "NH₃ splitting across the bonds of amorphous GeSe₂", "what_changes": "the bond", "about": "These values are gathered from the members' own records, and the series may have further members that aren't given here. A pair of members is compared in the methods that have both. The methods disagree on it if two put it in opposite orders, each by more than any stated margin, and it's otherwise too close to tell if one is within that margin. Signs are counted likewise. A percentage is null where the mean size is within the margin. Agreement between methods doesn't show that they're right.", "quantities": [{"quantity": "the lowest energy of reaction, in eV", "methods_and_checks": ["Plane-wave PAW DFT in VASP 6.6.1, at Γ, in periodic amorphous cells with no surface, which a learned potential quenched or annealed and DFT relaxed. The learned potential PET-MAD searched the bonds, and r²SCAN+rVV10 repeated a few. The other methods are single points at its structures. A molecule H–Y splits across a bond M–X, to give M–Y and X–H. It reacts, with no second one to help it, and energies have no zero-point term. A top is a path's highest saddle, and its barrier counts from the lowest minimum found before it, inside the film. A lowest value is among the few bonds that DFT repeated, and a typical one is a mean over about three near the potential's median. Energies over the free gas include the strain of making room in a cell of fixed volume, which a surface would spare, and which can outweigh the bonds' own energies in a dense film or for a large molecule. At a metal, Y usually ends among several cations, of which M is only one and needn't be the nearest, so a film's different bonds can give much the same products. In a silicate X may have no second Si, so that the reaction there cuts no bridge between two Si. These reactions missed our thin check against measurements: the lowest energies of reaction were about 1.1 eV (530%) too low, the measured ones lay between our lowest and typical ones, and one of three orders was wrong. In small molecules all four functionals put such tops about 0.2 eV (15%) under CCSD(T)'s, so their agreement doesn't bound the error. A typical value is also unsure by about 0.2 eV (11 to 27%), from the choice of bonds. In films with a metal, a harder search moved values by up to 0.4 eV (about half their size), and a large molecule's typical ones by far more."], "members": [{"member": "Ge–Se", "r²SCAN+rVV10": 0.0, "r²SCAN": 0.22, "rev-vdW-DF2": 0.11, "PBE0-D3(BJ)": 0.0}, {"member": "Se–Se", "r²SCAN+rVV10": 0.63, "r²SCAN": 0.85, "rev-vdW-DF2": 0.73, "PBE0-D3(BJ)": 0.58}], "agreement": {"margin": 0.1, "all methods": {"on_each_member's_sign": {"agree": 1, "disagree": 0, "too_close_to_tell": 1}, "on_each_pair's_order": {"agree": 1, "disagree": 0}}, "r²SCAN against r²SCAN+rVV10": {"on_each_member's_sign": {"agree": 1, "disagree": 0, "too_close_to_tell": 1}, "on_each_pair's_order": {"agree": 1, "disagree": 0}, "mean_difference": 0.22, "mean_absolute_difference_as_percent_of_the_mean_size": 69.8, "mean_absolute_difference_in_changes_between_members_as_percent_of_their_mean_size": 0.0}, "rev-vdW-DF2 against r²SCAN+rVV10": {"on_each_member's_sign": {"agree": 1, "disagree": 0, "too_close_to_tell": 1}, "on_each_pair's_order": {"agree": 1, "disagree": 0}, "mean_difference": 0.105, "mean_absolute_difference_as_percent_of_the_mean_size": 33.3, "mean_absolute_difference_in_changes_between_members_as_percent_of_their_mean_size": 1.6}, "PBE0-D3(BJ) against r²SCAN+rVV10": {"on_each_member's_sign": {"agree": 1, "disagree": 0, "too_close_to_tell": 1}, "on_each_pair's_order": {"agree": 1, "disagree": 0}, "mean_difference": -0.025, "mean_absolute_difference_as_percent_of_the_mean_size": 7.9, "mean_absolute_difference_in_changes_between_members_as_percent_of_their_mean_size": 7.9}}}, {"quantity": "a typical top over the free gas, in eV", "methods_and_checks": ["Plane-wave PAW DFT in VASP 6.6.1, at Γ, in periodic amorphous cells with no surface, which a learned potential quenched or annealed and DFT relaxed. The learned potential PET-MAD searched the bonds, and r²SCAN+rVV10 repeated a few. The other methods are single points at its structures. A molecule H–Y splits across a bond M–X, to give M–Y and X–H. It reacts, with no second one to help it, and energies have no zero-point term. A top is a path's highest saddle, and its barrier counts from the lowest minimum found before it, inside the film. A lowest value is among the few bonds that DFT repeated, and a typical one is a mean over about three near the potential's median. Energies over the free gas include the strain of making room in a cell of fixed volume, which a surface would spare, and which can outweigh the bonds' own energies in a dense film or for a large molecule. At a metal, Y usually ends among several cations, of which M is only one and needn't be the nearest, so a film's different bonds can give much the same products. In a silicate X may have no second Si, so that the reaction there cuts no bridge between two Si. These reactions missed our thin check against measurements: the lowest energies of reaction were about 1.1 eV (530%) too low, the measured ones lay between our lowest and typical ones, and one of three orders was wrong. In small molecules all four functionals put such tops about 0.2 eV (15%) under CCSD(T)'s, so their agreement doesn't bound the error. A typical value is also unsure by about 0.2 eV (11 to 27%), from the choice of bonds. In films with a metal, a harder search moved values by up to 0.4 eV (about half their size), and a large molecule's typical ones by far more."], "members": [{"member": "Ge–Se", "note": "It's over 3 bonds. A doubt at one of them: The path's stretches weren't all joined by saddles' own descents, so it may have a further hump. The path's own end is only 0.02 eV under its top, so the way on to the products' lowest form may pass higher. A doubt at one of them: The path's own end is only 0.09 eV under its top, so the way on to the products' lowest form may pass higher.", "r²SCAN+rVV10": 1.2, "r²SCAN": 1.43, "rev-vdW-DF2": 1.15, "PBE0-D3(BJ)": 1.22}, {"member": "Se–Se", "note": "It's over 3 bonds. The potential found a path of this reaction's own at only 15 of 30 random bonds. A doubt at one of them: The path's stretches weren't all joined by saddles' own descents, so it may have a further hump. A doubt at one of them: The path's stretches weren't all joined by saddles' own descents, so it may have a further hump. The path's own end is only 0.06 eV under its top, so the way on to the products' lowest form may pass higher. A doubt at one of them: With the gas taken from the path's start, the film relaxes to a form 0.52 eV over its first, so energies over the bare film may be too high by as much, and the barrier off by as much.", "r²SCAN+rVV10": 1.47, "r²SCAN": 1.7, "rev-vdW-DF2": 1.45, "PBE0-D3(BJ)": 1.47}], "agreement": {"margin": 0.1, "all methods": {"on_each_member's_sign": {"agree": 2, "disagree": 0}, "on_each_pair's_order": {"agree": 1, "disagree": 0}}, "r²SCAN against r²SCAN+rVV10": {"on_each_member's_sign": {"agree": 2, "disagree": 0}, "on_each_pair's_order": {"agree": 1, "disagree": 0}, "mean_difference": 0.23, "mean_absolute_difference_as_percent_of_the_mean_size": 17.2, "mean_absolute_difference_in_changes_between_members_as_percent_of_their_mean_size": 0.0}, "rev-vdW-DF2 against r²SCAN+rVV10": {"on_each_member's_sign": {"agree": 2, "disagree": 0}, "on_each_pair's_order": {"agree": 1, "disagree": 0}, "mean_difference": -0.035, "mean_absolute_difference_as_percent_of_the_mean_size": 2.6, "mean_absolute_difference_in_changes_between_members_as_percent_of_their_mean_size": 11.1}, "PBE0-D3(BJ) against r²SCAN+rVV10": {"on_each_member's_sign": {"agree": 2, "disagree": 0}, "on_each_pair's_order": {"agree": 1, "disagree": 0}, "mean_difference": 0.01, "mean_absolute_difference_as_percent_of_the_mean_size": 0.7, "mean_absolute_difference_in_changes_between_members_as_percent_of_their_mean_size": 7.4}}}, {"quantity": "a typical barrier, in eV", "methods_and_checks": ["Plane-wave PAW DFT in VASP 6.6.1, at Γ, in periodic amorphous cells with no surface, which a learned potential quenched or annealed and DFT relaxed. The learned potential PET-MAD searched the bonds, and r²SCAN+rVV10 repeated a few. The other methods are single points at its structures. A molecule H–Y splits across a bond M–X, to give M–Y and X–H. It reacts, with no second one to help it, and energies have no zero-point term. A top is a path's highest saddle, and its barrier counts from the lowest minimum found before it, inside the film. A lowest value is among the few bonds that DFT repeated, and a typical one is a mean over about three near the potential's median. Energies over the free gas include the strain of making room in a cell of fixed volume, which a surface would spare, and which can outweigh the bonds' own energies in a dense film or for a large molecule. At a metal, Y usually ends among several cations, of which M is only one and needn't be the nearest, so a film's different bonds can give much the same products. In a silicate X may have no second Si, so that the reaction there cuts no bridge between two Si. These reactions missed our thin check against measurements: the lowest energies of reaction were about 1.1 eV (530%) too low, the measured ones lay between our lowest and typical ones, and one of three orders was wrong. In small molecules all four functionals put such tops about 0.2 eV (15%) under CCSD(T)'s, so their agreement doesn't bound the error. A typical value is also unsure by about 0.2 eV (11 to 27%), from the choice of bonds. In films with a metal, a harder search moved values by up to 0.4 eV (about half their size), and a large molecule's typical ones by far more."], "members": [{"member": "Ge–Se", "note": "It's over 3 bonds. A doubt at one of them: The path's stretches weren't all joined by saddles' own descents, so it may have a further hump. The path's own end is only 0.02 eV under its top, so the way on to the products' lowest form may pass higher. A doubt at one of them: The path's own end is only 0.09 eV under its top, so the way on to the products' lowest form may pass higher.", "r²SCAN+rVV10": 1.55, "r²SCAN": 1.57, "rev-vdW-DF2": 1.47, "PBE0-D3(BJ)": 1.58}, {"member": "Se–Se", "note": "It's over 3 bonds. The potential found a path of this reaction's own at only 15 of 30 random bonds. A doubt at one of them: The path's stretches weren't all joined by saddles' own descents, so it may have a further hump. A doubt at one of them: The path's stretches weren't all joined by saddles' own descents, so it may have a further hump. The path's own end is only 0.06 eV under its top, so the way on to the products' lowest form may pass higher. A doubt at one of them: With the gas taken from the path's start, the film relaxes to a form 0.52 eV over its first, so energies over the bare film may be too high by as much, and the barrier off by as much.", "r²SCAN+rVV10": 1.69, "r²SCAN": 1.68, "rev-vdW-DF2": 1.68, "PBE0-D3(BJ)": 1.65}], "agreement": {"margin": 0.1, "all methods": {"on_each_member's_sign": {"agree": 2, "disagree": 0}, "on_each_pair's_order": {"agree": 0, "disagree": 0, "too_close_to_tell": 1}}, "r²SCAN against r²SCAN+rVV10": {"on_each_member's_sign": {"agree": 2, "disagree": 0}, "on_each_pair's_order": {"agree": 1, "disagree": 0}, "mean_difference": 0.005, "mean_absolute_difference_as_percent_of_the_mean_size": 0.9, "mean_absolute_difference_in_changes_between_members_as_percent_of_their_mean_size": 21.4}, "rev-vdW-DF2 against r²SCAN+rVV10": {"on_each_member's_sign": {"agree": 2, "disagree": 0}, "on_each_pair's_order": {"agree": 1, "disagree": 0}, "mean_difference": -0.045, "mean_absolute_difference_as_percent_of_the_mean_size": 2.8, "mean_absolute_difference_in_changes_between_members_as_percent_of_their_mean_size": 50.0}, "PBE0-D3(BJ) against r²SCAN+rVV10": {"on_each_member's_sign": {"agree": 2, "disagree": 0}, "on_each_pair's_order": {"agree": 0, "disagree": 0, "too_close_to_tell": 1}, "mean_difference": -0.005, "mean_absolute_difference_as_percent_of_the_mean_size": 2.2, "mean_absolute_difference_in_changes_between_members_as_percent_of_their_mean_size": 50.0}}}, {"quantity": "a typical energy of reaction, in eV", "methods_and_checks": ["Plane-wave PAW DFT in VASP 6.6.1, at Γ, in periodic amorphous cells with no surface, which a learned potential quenched or annealed and DFT relaxed. The learned potential PET-MAD searched the bonds, and r²SCAN+rVV10 repeated a few. The other methods are single points at its structures. A molecule H–Y splits across a bond M–X, to give M–Y and X–H. It reacts, with no second one to help it, and energies have no zero-point term. A top is a path's highest saddle, and its barrier counts from the lowest minimum found before it, inside the film. A lowest value is among the few bonds that DFT repeated, and a typical one is a mean over about three near the potential's median. Energies over the free gas include the strain of making room in a cell of fixed volume, which a surface would spare, and which can outweigh the bonds' own energies in a dense film or for a large molecule. At a metal, Y usually ends among several cations, of which M is only one and needn't be the nearest, so a film's different bonds can give much the same products. In a silicate X may have no second Si, so that the reaction there cuts no bridge between two Si. These reactions missed our thin check against measurements: the lowest energies of reaction were about 1.1 eV (530%) too low, the measured ones lay between our lowest and typical ones, and one of three orders was wrong. In small molecules all four functionals put such tops about 0.2 eV (15%) under CCSD(T)'s, so their agreement doesn't bound the error. A typical value is also unsure by about 0.2 eV (11 to 27%), from the choice of bonds. In films with a metal, a harder search moved values by up to 0.4 eV (about half their size), and a large molecule's typical ones by far more."], "members": [{"member": "Ge–Se", "note": "It's over 3 bonds.", "r²SCAN+rVV10": 0.82, "r²SCAN": 1.06, "rev-vdW-DF2": 0.82, "PBE0-D3(BJ)": 0.81}, {"member": "Se–Se", "note": "It's over 3 bonds. The potential found a path of this reaction's own at only 15 of 30 random bonds. A doubt at one of them: With the gas taken from the path's start, the film relaxes to a form 0.52 eV over its first, so energies over the bare film may be too high by as much, and the barrier off by as much.", "r²SCAN+rVV10": 1.26, "r²SCAN": 1.49, "rev-vdW-DF2": 1.24, "PBE0-D3(BJ)": 1.27}], "agreement": {"margin": 0.1, "all methods": {"on_each_member's_sign": {"agree": 2, "disagree": 0}, "on_each_pair's_order": {"agree": 1, "disagree": 0}}, "r²SCAN against r²SCAN+rVV10": {"on_each_member's_sign": {"agree": 2, "disagree": 0}, "on_each_pair's_order": {"agree": 1, "disagree": 0}, "mean_difference": 0.235, "mean_absolute_difference_as_percent_of_the_mean_size": 22.6, "mean_absolute_difference_in_changes_between_members_as_percent_of_their_mean_size": 2.3}, "rev-vdW-DF2 against r²SCAN+rVV10": {"on_each_member's_sign": {"agree": 2, "disagree": 0}, "on_each_pair's_order": {"agree": 1, "disagree": 0}, "mean_difference": -0.01, "mean_absolute_difference_as_percent_of_the_mean_size": 1.0, "mean_absolute_difference_in_changes_between_members_as_percent_of_their_mean_size": 4.5}, "PBE0-D3(BJ) against r²SCAN+rVV10": {"on_each_member's_sign": {"agree": 2, "disagree": 0}, "on_each_pair's_order": {"agree": 1, "disagree": 0}, "mean_difference": 0.0, "mean_absolute_difference_as_percent_of_the_mean_size": 1.0, "mean_absolute_difference_in_changes_between_members_as_percent_of_their_mean_size": 4.5}}}]}